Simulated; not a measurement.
{"formula": "Ag2BeSnSe4", "space_group": "I-4", "property": "surface energy and band edges", "of": {"face": "(1 0 2)", "terminations": ["half a plane of Se, with Ag2BeSnSe2 at 0.24 Å beneath it as cut", "half a plane of Se, with Se at 1.58 Å and Ag2BeSnSe2 at 1.76 Å beneath it as cut"]}, "method": {"name": "r²SCAN+rVV10 on a slab", "program": "dft"}, "notes": ["The cut leaves half of one plane on each side, and a face that ends in a whole plane can have very different values.", "The cut breaks 5.2 Ag–Se (2.63 to 2.65 Å), 2.6 Sn–Se (2.56 Å) and 1.6 Be–Se (2.23 Å) bonds per nm², for the two new faces together.", "The slab's two sides differ, so its energy and stress are their means, and any pair of numbers is in the order of the terminations.", "The slab is bare and stoichiometric. A learned potential (PET-OMat) chose its cut.", "The values leave out spin–orbit coupling.", "The remaining notes are on the crystal's structure and ground state.", "r²SCAN+rVV10 puts Cu's and Ag's filled d levels too high, so such a compound's gap is typically 0.6 to 1.1 eV too narrow, and can close."], "caution": "Some of these results are doubtful; see the notes after them.", "values": {"mean_surface_energy_J_per_m2": null, "ionisation_energy_eV": null, "electron_affinity_eV": null}, "structure": {"cell": {"a": 5.965, "c": 10.844}, "sites": [["Ag", "2a", 0, 0, 0], ["Ag", "2c", 0, 0.5, 0.25], ["Be", "2b", 0, 0, 0.5], ["Sn", "2d", 0, 0.5, 0.75], ["Se", "8g", 0.2159, 0.227, 0.6127]], "relaxed_in": "r²SCAN+rVV10", "starting_structure": "a calculated one from the Alexandria database", "slab": {"atoms": 144, "thickness_A": 18.1, "surface_cell": {"a": 5.96, "b": 32.24, "gamma": 90.0}}}, "ground_state": {"method": "r²SCAN+rVV10", "program": "dft", "energy_above_hull_meV_per_atom": 15, "magnetic_order": "none"}, "notes_on_the_results": {"notes": ["As cut, the slab has an electric field inside, from a polar cut or from charge that passes between its sides, and it wasn't relaxed. Another termination of this face needn't have one. Such a field tilts a slab's levels, and makes its energy depend on its thickness. So its figures are unreliable, and none is given as a value."], "on_the_method": {"known_error": "None applies, since it gives no value."}}, "run_times": {"this_property": ["The learned potential PET-OMat, first guess at the structure, which DFT may not use (8 atoms): 9 s on 4 vCPUs (AMD EPYC).", "The learned potential PET-OMat, screening and relaxations of candidate slabs, 5 runs (at most 128 atoms): from 67 s (1 face) to 9.0 min (14 faces) on 16 vCPUs, summing to 14 min.", "r²SCAN+rVV10 single point, 45 runs: from 13 s (16 atoms, 85 k-points) to 32 min (144 atoms, 20 k-points, cell with vacuum) on 16 vCPUs, summing to 2.9 h.", "r²SCAN+rVV10 single point, 4 runs (8 atoms): from 38 s (200 k-points) to 51 s (175 k-points) on 4 vCPUs (Intel Xeon), summing to 2.9 min.", "r²SCAN+rVV10 relaxation in a fixed cell, 7 runs (cell with vacuum): from 58 s (24 atoms, 36 k-points, 4 steps) to 4.6 min (72 atoms, 8 k-points, 8 steps) on 16 vCPUs (Intel Xeon), summing to 18 min.", "HSE06 single point with band energies (8 atoms, 75 k-points, bands at 2 k-points): 45 s on 16 vCPUs (Intel Xeon).", "r²SCAN+rVV10 single point with band energies, 2 runs (8 atoms, bands at 1 k-point): 13 s (75 k-points) and 14 s (5×5×5 k-mesh) on 4 vCPUs (Intel Xeon).", "r²SCAN+rVV10 single point with band energies, 2 runs (bands at 22 k-points, cell with vacuum): 2.6 min (48 atoms, 15 k-points) and 6.0 min (72 atoms, 10 k-points) on 16 vCPUs (Intel Xeon).", "HSE06 single point, 3 runs (cell with vacuum): from 1.8 min (24 atoms, 9 k-points) to 3.1 min (48 atoms, 3 k-points) on 16 vCPUs (Intel Xeon), summing to 7.7 min.", "Together these used 59 vCPU-hours.", "These runs were for 10 cuts of its faces together."]}}